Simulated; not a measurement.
{"formula": "InAlP2", "space_group": "P-4m2", "property": "a dopant's or impurity's charge states, levels and formation energy", "of": {"defect": "Mo on In's site"}, "series": ["Guests on In's site in InAlP2 (P-4m2)", "Mo on In's site in different crystals"], "results": {"r²SCAN": {"method": {"name": "r²SCAN supercell at one k-point, searched from several starting structures in PBEsol, corrected for its size, and set against HSE06's band edges, with the energies of the states that are stable or nearly so from a larger supercell of 96 atoms", "program": "VASP 6.6.1 for the supercells and the alignment of the band edges, and our DFT code for the host's permittivities, gap in HSE06 and competing phases, with our own scripts for the search, the relaxations and the size correction", "known_error": "As it's run here, against 33 measured levels of 4d and 5d metals on a site (21 in Si or Ge), this method was 0.18 eV off on average, or 14% of the gap (35% at worst), and mostly too high, where guessing mid-gap is 26% off. Any that it didn't find in the gap (5) count as at its edge. That passed our mark. The tests of the method as it's run here weren't blind: the calculation, and our rules for which values count, were refined after results on those cases had been seen, though nothing was fitted to them. Formation energies were checked only for 8 interstitial 3d metals in Si, and were 0.43 eV (16%) from measured ones on average, and mostly too low.", "formation_energies": "They are VASP's, all lowered by 0.01 eV, which is our DFT code's difference from it on single points at a charge of +1, each with its own elements. That is because VASP's PAW files here are lighter."}, "values": {"host_band_gap_in_HSE06_eV": 2.27, "stable_charges": [1, 0, -1], "transition_levels": [{"charges": "+1/0", "above_valence_band_eV": 1.24, "below_conduction_band_eV": 1.02}, {"charges": "0/-1", "above_valence_band_eV": 1.86, "below_conduction_band_eV": 0.4}], "formation_energy_with_fermi_level_at_valence_band_top_eV": {"+3": 2.26, "+2": 1.65, "+1": 1.63, "0": 2.88, "-1": 4.74, "-2": 7.33, "-3": 10.21}, "formation_energy_with_fermi_level_in_mid_gap_eV": 2.76, "growth_for_these_energies": {"favours_the_defect": "most", "chemical_potentials_from_elements_at_0_K_eV": {"Mo": -1.16, "In": -0.5}, "in_equilibrium_with": ["the phases into which the crystal would decompose, in its place", "solid InP from the Materials Project", "solid MoP from the Materials Project"]}, "unpaired_electrons": {"+1": 2, "0": null, "-1": null}}, "bader_charges": {"method": "Bader's partition of r²SCAN's density in our DFT code, on VASP's structures and spins, in units of e. They are usually much smaller than formal charges.", "by_the_cell's_charge": {"+1": {"guest": 1.09, "atom_that_it_replaces": 0.97, "nearest_neighbours": [{"element": "P", "count": 4, "mean_charge": -1.47, "in_the_perfect_crystal": -1.58}]}, "0": {"guest": 1.01, "atom_that_it_replaces": 0.97, "nearest_neighbours": [{"element": "P", "count": 4, "mean_charge": -1.57, "in_the_perfect_crystal": -1.58}]}, "−1": {"guest": 0.81, "atom_that_it_replaces": 0.97, "nearest_neighbours": [{"element": "P", "count": 4, "mean_charge": -1.58, "in_the_perfect_crystal": -1.58}]}}}, "second_code": {"method": "Our DFT code repeated the stable states in r²SCAN as single points on VASP's structures and spins, with its own PAW files and its own energies of the elements. It then searched each for a lower electronic state, with the spin free and the atoms held. The structures, the band edges, any change in a larger supercell and any hydrogen-like estimate are taken from the first calculation, so those aren't checked.", "levels_above_valence_band": {"(+1/0)": {"VASP_eV": 1.24, "dft_eV": 1.24, "difference_as_percent_of_the_gap": 0.0}, "(0/−1)": {"VASP_eV": 1.86, "dft_eV": 1.88, "difference_as_percent_of_the_gap": 0.6}}, "formation_energy_from_the_elements_in_mid_gap": {"VASP_eV": 2.12, "dft_eV": 2.11, "difference_as_percent": -0.6}, "search_by_charge": {"+1": "It found no state more than 0.05 eV lower.", "0": "It found no state more than 0.05 eV lower.", "−1": "It found no state more than 0.05 eV lower."}}}, "HSE06": {"method": {"name": "HSE06 supercell at one k-point, with the atoms relaxed from where r²SCAN left them after a search in PBEsol, and also from where the other hybrid did, and corrected for its size, with r²SCAN's changes of energy in a larger supercell of 96 atoms", "program": "Our DFT code, after the semilocal runs in VASP 6.6.1, with our own scripts for the search, the relaxations and the size correction", "known_error": "As it's run here, against 33 measured levels of 4d and 5d metals on a site (21 in Si or Ge), this method was 0.12 eV off on average, or 10% of the gap (32% at worst), and mostly too high, where guessing mid-gap is 26% off. Any that it didn't find in the gap (6) count as at its edge. That passed our mark. The tests of the method as it's run here weren't blind: the calculation, and our rules for which values count, were refined after results on those cases had been seen, though nothing was fitted to them."}, "values": {"host_band_gap_eV": 2.27, "stable_charges": [1, 0, -1], "transition_levels": [{"charges": "+1/0", "above_valence_band_eV": 1.08, "below_conduction_band_eV": 1.19}, {"charges": "0/-1", "above_valence_band_eV": 1.9, "below_conduction_band_eV": 0.36}], "capture_of_a_carrier": {"charge_before": 1, "captures": "electron", "zero_phonon_line_eV": 1.19, "relaxation_energy_eV": 0.24, "mean_phonon_energy_meV": 36, "huang_rhys_factor": 6.7, "classical_barrier_to_nonradiative_capture_eV": 0.93, "emission_peak_if_radiative_eV": 0.94, "emission_width_at_300_K_eV": 0.28}}}, "DD-RSH-CAM": {"method": {"name": "DD-RSH-CAM supercell at one k-point, with the atoms relaxed from where r²SCAN left them after a search in PBEsol, and corrected for its size, with r²SCAN's changes of energy in a larger supercell of 96 atoms", "program": "Our DFT code, after the semilocal runs in VASP 6.6.1, with our own scripts for the search, the relaxations and the size correction", "known_error": "As it's run here, against 31 measured levels of 4d and 5d metals on a site (21 in Si or Ge), this method was 0.17 eV off on average, or 13% of the gap (32% at worst), and mostly too high, where guessing mid-gap is 25% off. Any that it didn't find in the gap (6) count as at its edge. That passed our mark. It gave no value for 2 more. The tests of the method as it's run here weren't blind: the calculation, and our rules for which values count, were refined after results on those cases had been seen, though nothing was fitted to them."}, "values": {"host_band_gap_eV": 2.38, "stable_charges": [1, 0, -1], "transition_levels": [{"charges": "+1/0", "above_valence_band_eV": 1.11, "below_conduction_band_eV": 1.27}, {"charges": "0/-1", "above_valence_band_eV": 1.9, "below_conduction_band_eV": 0.47}], "capture_of_a_carrier": {"charge_before": 1, "captures": "electron", "zero_phonon_line_eV": 1.27, "relaxation_energy_eV": 0.25, "mean_phonon_energy_meV": 36, "huang_rhys_factor": 7.1, "classical_barrier_to_nonradiative_capture_eV": 1.01, "emission_peak_if_radiative_eV": 1.01, "emission_width_at_300_K_eV": 0.29}}}}, "formation_energy_from_the_elements_in_mid_gap": {"about": "The guest comes from its element at 0 K, and any atom that it replaces returns to its own, so no compound limits their chemical potentials. The Fermi level is in the middle of HSE06's gap, and each method has its own lowest charge there. The elements have r²SCAN's structures and magnetic orders in each method, but for weak moments and moves worth under 0.05 eV, and any change that r²SCAN found in a larger supercell is added in each. Unless it's noted otherwise, the r²SCAN and rev-vdW-DF2 values are VASP's, shifted by our DFT code's difference from it on single points in r²SCAN. The HSE06 value comes from the same code and supercells as its levels, with no dispersion forces. The rev-vdW-DF2 value comes from single points in VASP on r²SCAN's structures and spins, at each charge within 0.5 eV of the lowest in r²SCAN. HSE06's and rev-vdW-DF2's formation energies haven't been checked against measurements. The charge in mid-gap is +1 in r²SCAN, 0 in HSE06, +1 in rev-vdW-DF2. HSE06's value rests on elemental Mo, and a hybrid is poorly suited to a metal with partly filled d bands.", "r²SCAN": {"program": "VASP, shifted towards our DFT code", "charge": 1, "energy_eV": 2.11}, "HSE06": {"program": "our DFT code", "charge": 0, "energy_eV": 2.13, "by_charge_with_fermi_level_at_valence_band_top_eV": {"+1": 1.05, "0": 2.13, "−1": 4.03}}, "rev-vdW-DF2": {"program": "VASP, shifted towards our DFT code", "charge": 1, "energy_eV": 2.24}, "agreement": {"on_the_sign": "they agree", "spread_eV": 0.13, "spread_as_percent_of_the_mean_size": 6}}, "explaining_quantities": {"about": "These are for the first supercell, and the charges that came out stable, except those whose energy is only an estimate. Each functional relaxes from the last one's structure, and stops once it's predicted to gain under 8 meV more (16 in r²SCAN, after its first step), so distances may be a few hundredths of an Å off its own minimum, or still the last one's. One k-point can split bonds that should be equal, by as much as 6% for a soft centre in a narrow gap, and so a splitting of that size doesn't show a real distortion. A guest's move off its site may be false too. Orbitals are Kohn–Sham ones at the supercell's one k-point, which misses the band edges, and count from that functional's own valence-band top with no correction for the cell's charge, so they aren't transition levels. The nearest atoms needn't all be bonded.", "host_band_edges_on_r²SCAN's_structure_with_the_mean_potentials_aligned": {"r²SCAN": {"valence_band_top_eV": 0.0, "conduction_band_bottom_eV": 1.92}, "HSE06": {"valence_band_top_eV": -0.27, "conduction_band_bottom_eV": 2.0}}, "host_static_permittivity_in_r²SCAN_principal_values": [10.9, 10.9, 11.0], "r²SCAN": {"moments_and_shares": "within VASP's atomic spheres", "nearest_atoms_of_the_replaced_atom_Å": {"P": [2.54, 2.54, 2.54, 2.54]}, "by_charge": {"+1": {"nearest_atoms_Å": {"P": [2.4, 2.4, 2.4, 2.41]}, "guest_off_its_site_Å": 0.02, "largest_move_of_a_host_atom_Å": 0.15, "the_cell's_moment_μB": 2, "moment_on_the_guest_μB": 1.6, "highest_filled_orbital": {"eV": -0.11, "percent_on_the_guest": 53}, "lowest_empty_orbital": {"eV": 1.2, "percent_on_the_guest": 64}}, "0": {"is_settled": false, "nearest_atoms_Å": {"P": [2.43, 2.44, 2.44, 2.44]}, "guest_off_its_site_Å": 0.03, "largest_move_of_a_host_atom_Å": 0.15, "the_cell's_moment_μB": 3, "moment_on_the_guest_μB": 2.17, "highest_filled_orbital": {"eV": 0.97, "percent_on_the_guest": 66}, "lowest_empty_orbital": {"eV": 1.62, "percent_on_the_guest": 62}}, "-1": {"is_settled": false, "nearest_atoms_Å": {"P": [2.37, 2.37, 2.38, 2.38]}, "guest_off_its_site_Å": 0.01, "largest_move_of_a_host_atom_Å": 0.17, "the_cell's_moment_μB": 0, "highest_filled_orbital": {"eV": 1.29, "percent_on_the_guest": 82}, "lowest_empty_orbital": {"eV": 1.95, "percent_on_the_guest": 50}}}}, "HSE06": {"moments_and_shares": "Hirshfeld's and Voronoi's, in our DFT code", "nearest_atoms_of_the_replaced_atom_Å": {"P": [2.54, 2.54, 2.54, 2.54]}, "by_charge": {"+1": {"nearest_atoms_Å": {"P": [2.39, 2.39, 2.39, 2.39]}, "guest_off_its_site_Å": 0.02, "largest_move_of_a_host_atom_Å": 0.17, "the_cell's_moment_μB": 2, "moment_on_the_guest_μB": 1.61, "highest_filled_orbital": {"eV": -0.27, "percent_on_the_guest": 26}, "lowest_empty_orbital": {"eV": 1.58, "percent_on_the_guest": 37}}, "0": {"nearest_atoms_Å": {"P": [2.43, 2.43, 2.44, 2.44]}, "guest_off_its_site_Å": 0.03, "largest_move_of_a_host_atom_Å": 0.16, "the_cell's_moment_μB": 3, "moment_on_the_guest_μB": 2.27, "highest_filled_orbital": {"eV": 0.74, "percent_on_the_guest": 39}, "lowest_empty_orbital": {"eV": 2.01, "percent_on_the_guest": 36}}, "-1": {"nearest_atoms_Å": {"P": [2.36, 2.36, 2.38, 2.38]}, "guest_off_its_site_Å": 0.01, "largest_move_of_a_host_atom_Å": 0.18, "the_cell's_moment_μB": 0, "highest_filled_orbital": {"eV": 1.15, "percent_on_the_guest": 50}, "lowest_empty_orbital": {"eV": 2.37, "percent_on_the_guest": 18}}}}, "DD-RSH-CAM": {"moments_and_shares": "Hirshfeld's and Voronoi's, in our DFT code", "nearest_atoms_of_the_replaced_atom_Å": {"P": [2.54, 2.54, 2.54, 2.54]}, "by_charge": {"+1": {"nearest_atoms_Å": {"P": [2.39, 2.39, 2.39, 2.39]}, "guest_off_its_site_Å": 0.02, "largest_move_of_a_host_atom_Å": 0.17, "the_cell's_moment_μB": 2, "moment_on_the_guest_μB": 1.68, "highest_filled_orbital": {"eV": -0.37, "percent_on_the_guest": 19}, "lowest_empty_orbital": {"eV": 1.73, "percent_on_the_guest": 36}}, "0": {"nearest_atoms_Å": {"P": [2.43, 2.43, 2.44, 2.44]}, "guest_off_its_site_Å": 0.03, "largest_move_of_a_host_atom_Å": 0.17, "the_cell's_moment_μB": 3, "moment_on_the_guest_μB": 2.36, "highest_filled_orbital": {"eV": 0.64, "percent_on_the_guest": 37}, "lowest_empty_orbital": {"eV": 2.16, "percent_on_the_guest": 35}}, "-1": {"nearest_atoms_Å": {"P": [2.45, 2.45, 2.51, 2.51]}, "guest_off_its_site_Å": 0.02, "largest_move_of_a_host_atom_Å": 0.14, "the_cell's_moment_μB": 4, "moment_on_the_guest_μB": 2.92, "highest_filled_orbital": {"eV": 1.3, "percent_on_the_guest": 37}, "lowest_empty_orbital": {"eV": 2.52, "percent_on_the_guest": 37}}}}}, "structure": {"host": {"relaxed_in": "r²SCAN", "relaxed_by": "our DFT code", "cell": {"a": 4.016, "c": 5.694}, "sites": [["In", "1a", 0, 0, 0], ["Al", "1c", 0.5, 0.5, 0.5], ["P", "2g", 0, 0.5, 0.2724]], "starting_structure": "a calculated one, made by putting other elements into a structure from the Materials Project or the Crystallography Open Database and relaxing it with the learned potential PET-OMat"}, "defect_in_r²SCAN": {"supercell_vectors_Å": [[-4.016, -8.033, -5.694], [4.016, -8.033, 5.694], [-8.033, 4.016, 5.694]], "the_16_nearest_atoms_from_the_guest_by_charge_Å": {"+1": [["P", 0.0, -1.92, 1.44], ["P", 1.9, 0.01, -1.48], ["P", -1.89, 0.0, -1.48], ["P", -0.01, 1.92, 1.45], ["Al", 2.03, 1.98, 2.82], ["Al", -2.02, -1.99, 2.82], ["Al", 2.04, -1.99, 2.82], ["In", -4.01, 0.01, 0.03], ["Al", -2.03, 1.98, 2.83], ["Al", 1.98, -2.02, -2.85], ["Al", -1.96, 2.04, -2.86], ["In", 4.02, -0.01, 0.01], ["Al", -1.97, -2.03, -2.86], ["Al", 2.0, 2.03, -2.84], ["In", 0.0, -4.04, -0.05], ["In", 0.02, 4.04, -0.04]], "0, not settled": [["P", 0.03, -1.89, 1.53], ["P", 0.03, 1.89, 1.54], ["P", -1.87, -0.02, -1.57], ["P", 1.88, -0.02, -1.56], ["In", -3.93, -0.01, -0.02], ["In", 0.04, 3.95, -0.01], ["In", 3.96, -0.01, -0.02], ["In", 0.01, -3.96, -0.01], ["Al", -1.99, -2.0, 2.85], ["Al", -1.99, 1.98, 2.86], ["Al", -1.96, 2.0, -2.88], ["Al", 2.0, 2.0, -2.87], ["Al", 2.03, 1.99, 2.87], ["Al", -1.97, -2.03, -2.88], ["Al", 2.03, -2.0, 2.87], ["Al", 2.0, -2.02, -2.89]], "-1, not settled": [["P", -0.01, -1.87, 1.44], ["P", -0.01, 1.88, 1.45], ["P", -1.88, 0.01, -1.46], ["P", 1.88, 0.01, -1.47], ["Al", 1.99, -2.0, 2.81], ["Al", 1.98, 2.0, 2.82], ["In", -3.98, 0.01, -0.01], ["In", 0.0, -3.98, 0.01], ["Al", -1.99, -2.0, 2.81], ["Al", -1.99, 2.0, 2.82], ["In", 3.99, 0.0, -0.03], ["Al", 1.99, -1.99, -2.83], ["In", 0.0, 3.99, 0.01], ["Al", -2.0, -1.99, -2.83], ["Al", -1.99, 1.99, -2.83], ["Al", 2.0, 2.0, -2.82]]}}}, "notes": {"on all the methods": ["Charges from +3 to −3 were calculated, in a supercell of 48 atoms whose images lie 10.6 Å apart. There, at one mean-value k-point, away from Γ, VASP relaxed 49 defect structures with PBEsol, and then, with r²SCAN, the best at each charge that the defect held. A relaxation stops, often at its first step in the second functional, once it is predicted to gain under 4 meV more in the first or 8 meV in the second (16 after its first step), and that gain is counted. One that runs out of steps may have up to 50 meV left. The size correction (after Kumagai and Oba) uses a static permittivity of 10.9 to 11.0 by axis. Of the structures in PBEsol, 20 began from random distortions, at charges of +2, +1, 0, −1 and −2. Where PBEsol left other forms near the best there, the lowest few were relaxed in r²SCAN too. That stage found no clearly lower state that is counted.", "Only the nearest neighbours are listed, so longer bonds may be left out.", "Every value leaves out spin–orbit coupling, which in r²SCAN narrows the host's gap by 0.05 eV (3%).", "The host was relaxed with its symmetry kept. On a coarser k-mesh that both codes took, VASP's gap with the supercell's PAW files differs from our DFT code's in HSE06 by +0.003 eV (+0.1%), and in DD-RSH-CAM by +0.011 eV (+0.5%).", "DD-RSH-CAM's share of exact exchange comes from the electronic permittivity in r²SCAN, and wasn't made self-consistent. Fitted to the screening in the random-phase approximation on r²SCAN's bands, its inverse range is 1.22 Å⁻¹.", "The search can still miss a lower structure. In 91 settled defects of a random sample, twelve further random starting structures at each charge that they held lowered the least energy at some Fermi level by over 0.1 eV in 11, in r²SCAN's first supercell. The median of those falls was 0.4 eV (17% of the gap), and the largest 1.9 eV. Counting unstable charges too, 27 of 424 states fell by over 0.1 eV. This record's values include no such further random structures.", "To scale any error here, 0.1 eV is 4.4% of this crystal's gap in HSE06. The tests and other runs of ours that the methods' notes cite mostly used earlier builds of the programs."], "on r²SCAN": ["Aligned by the mean electrostatic potential, HSE06's valence-band top lies 0.27 eV below r²SCAN's, and its conduction-band bottom 0.08 eV above r²SCAN's, whose gap is 1.92 eV with the supercell's settings. Unless it is said below, a deep level stays put while those edges move, so its depth changes by that edge's shift.", "With r²SCAN, VASP also relaxed the states that are stable or nearly so in a larger supercell, of 96 atoms whose images lie 13.9 Å apart, and corrected them likewise. That changed their energies by −0.01 eV at +2, +0.10 eV at +1, +0.15 eV at 0, +0.18 eV at −1 and +0.24 eV at −2. The results include those changes, while the structures and the relaxation that follows a capture are the first cell's. Any other charge takes the change of the nearest one that was repeated. Counting from the valence-band top, the first cell alone gave (+1/0) at 1.19 eV; (0/−1) at 1.84 eV.", "At a charge of +1, with two unpaired electrons and 84% of the atoms' spin on one Mo, it has 4 P at 2.40 Å, where In had 4 P at 2.54 Å. At a charge of 0, with three unpaired electrons and 86% of the atoms' spin on one Mo, it has 4 P at 2.44 Å, where In had 4 P at 2.54 Å. At a charge of −1, it has 4 P at 2.37 Å, where In had 4 P at 2.54 Å.", "These energies put the crystal 14 meV per atom above its competing phases of other formulas, which is within the functional's error, so it is taken as level with them, which narrows the chemical potentials' range or fixes them.", "Of that relaxation, 0.06 eV is the correction for the cell's size, mostly for the ions' polarisation beyond it. The motion and its forces are only those within the cell. By the forces that set off that motion, the phonons' mean energy is 35 meV, and so the Huang–Rhys factor is 6.2. That makes the band 0.21 eV wide at half its height in the cold, and 0.27 eV at 300 K. The two states' parabolas cross 1.2 eV up, which is the classical barrier to capture without light. Any error in HSE06's gap passes into these energies. Stiff modes rule the phonons' mean energy, so the Huang–Rhys factor is a lower bound. This isn't the light of a transition within Mo's own d or f shells, which wasn't calculated. In our tests of an earlier version of this method in GaN, emission peaks were 0.15 to 0.9 eV too low, or 4 to 26% of its gap.", "Where Mo has a partly filled d or f shell, its levels are less sure, since r²SCAN misplaces such a shell. The spin isn't settled, since in the first supercell, with one unpaired electron the charge of 0 lies only about 0.06 eV higher than with three; and with two unpaired electrons the charge of −1 lies only about 0.13 eV higher than with none.", "The size correction reaches 1.5 eV in the first supercell, so the energy at a charge of −3 is less sure.", "The chemical potentials rest on energies at 0 K in r²SCAN, by our DFT code, of the elements, the host and any competing phases, each relaxed within its symmetry and searched for lower magnetic states in small cells. Those phases were picked from lists of known and predicted crystals by earlier calculations and learned potentials' estimates, so one may have been missed. Unmeasured cells that seem to be only the host with a little of the guest weren't counted.", "The formation energy depends only on the difference between the two chemical potentials, and other pairs may give the same."], "on HSE06": ["Our DFT code then relaxed the perfect cell and twelve of the defect's structures in HSE06, on the same lattice. The perfect cell's atoms hardly moved. The valence-band top and the gap of 2.27 eV are HSE06's by our DFT code for the crystal's own cell, whose atoms were relaxed likewise, but on a k-mesh and with its symmetry kept. That hardly changed the gap.", "At each structure's end our DFT code searched for a lower electronic state, with the net spin free. The atoms were held in that search, so it can miss a state that is lower only once they have moved. For the states that count it found none more than 0.03 eV lower.", "At a charge of −1 the defect was also relaxed from the structure and spin that it has in DD-RSH-CAM, which gave no clearly lower state that it holds tightly. At a charge of −2 the defect was also relaxed from the structure and spin that it has in DD-RSH-CAM, which gave the state that counts, whose gain on relaxing is from there.", "With r²SCAN, VASP also relaxed the states that are stable or nearly so in a larger supercell, of 96 atoms whose images lie 13.9 Å apart, and corrected them likewise. That changed their energies by −0.01 eV at +2, +0.10 eV at +1, +0.15 eV at 0, +0.18 eV at −1 and +0.24 eV at −2. HSE06 wasn't run in that cell, and its energies at those charges are given the same changes. Any other charge takes the change of the nearest one that was repeated.", "As the Fermi level rises through the gap, the defect's charge goes from +1 to 0, then −1. (+1/0) lies 1.08 eV above the valence-band top and 1.19 eV below the conduction-band bottom. (0/−1) lies 1.90 eV above the valence-band top and 0.36 eV below the conduction-band bottom.", "At a charge of +1, with two unpaired electrons and 80% of the atoms' spin on one Mo, it has 4 P at 2.39 Å, where In had 4 P at 2.54 Å. At a charge of 0, with three unpaired electrons and 76% of the atoms' spin on one Mo, it has 4 P at 2.43 Å, where In had 4 P at 2.54 Å. At a charge of −1, it has 4 P at 2.37 Å, where In had 4 P at 2.54 Å.", "The defect's own relaxation in HSE06 gained 0.03 eV at +3, 0.01 eV at +2, 0.01 eV at +1, 0.01 eV at 0, 0.01 eV at −1, 0.01 eV at −2 and 0.01 eV at −3.", "At a charge of +1 the defect can capture an electron from the conduction-band bottom, which frees 1.19 eV. The atoms then move, by 2.6 amu^½ Å in mass-weighted distance, and give 0.24 eV to phonons, so the emission peaks at 0.94 eV. Of that relaxation, 0.05 eV is the correction for the cell's size, mostly for the ions' polarisation beyond it. The motion and its forces are only those within the cell. By the forces that set off that motion, the phonons' mean energy is 36 meV, and so the Huang–Rhys factor is 6.7. That makes the band 0.22 eV wide at half its height in the cold, and 0.28 eV at 300 K. The two states' parabolas cross 0.93 eV up, which is the classical barrier to capture without light. Any error in HSE06's gap passes into these energies. Stiff modes rule the phonons' mean energy, so the Huang–Rhys factor is a lower bound. This isn't the light of a transition within Mo's own d or f shells, which wasn't calculated. This hybrid's light, as it's calculated here, wasn't checked against measurement.", "Where Mo has a partly filled d or f shell, its levels are less sure, since its starting structures and spins come from semilocal functionals, and a hybrid too can misplace such a shell."], "on DD-RSH-CAM": ["Our DFT code then relaxed the perfect cell and ten of the defect's structures in DD-RSH-CAM, on the same lattice. The perfect cell's atoms moved by up to 0.01 Å, which gained 0.00 eV, and the defect's structures were given the same moves beforehand. The valence-band top and the gap of 2.38 eV are DD-RSH-CAM's by our DFT code for the crystal's own cell, whose atoms were relaxed likewise, but on a k-mesh and with its symmetry kept. That hardly changed the gap. DD-RSH-CAM's share of exact exchange falls from 100% at short range to 12% at long range, which is the inverse of the crystal's electronic permittivity, and is half way between at 0.4 Å.", "At each structure's end our DFT code searched for a lower electronic state, with the net spin free. The atoms were held in that search, so it can miss a state that is lower only once they have moved. At a charge of −1 the state that counts is that search's, with four unpaired electrons, and lies 0.24 eV below the state with two unpaired electrons from which the search began, which is part of its gain on relaxing. At a charge of −2 the state that counts is that search's, with five unpaired electrons, and lies 0.27 eV below the state with three unpaired electrons from which the search began, which is part of its gain on relaxing.", "With r²SCAN, VASP also relaxed the states that are stable or nearly so in a larger supercell, of 96 atoms whose images lie 13.9 Å apart, and corrected them likewise. That changed their energies by −0.01 eV at +2, +0.10 eV at +1, +0.15 eV at 0, +0.18 eV at −1 and +0.24 eV at −2. DD-RSH-CAM wasn't run in that cell, and its energies at those charges are given the same changes. Any other charge takes the change of the nearest one that was repeated.", "As the Fermi level rises through the gap, the defect's charge goes from +1 to 0, then −1. (+1/0) lies 1.11 eV above the valence-band top and 1.27 eV below the conduction-band bottom. (0/−1) lies 1.90 eV above the valence-band top and 0.47 eV below the conduction-band bottom.", "That puts (+1/0) 1.02 eV and (0/−1) 0.40 eV below HSE06's conduction-band bottom.", "At a charge of +1, with two unpaired electrons and 84% of the atoms' spin on one Mo, it has 4 P at 2.39 Å, where In had 4 P at 2.54 Å. At a charge of 0, with three unpaired electrons and 79% of the atoms' spin on one Mo, it has 4 P at 2.44 Å, where In had 4 P at 2.54 Å. At a charge of −1, with four unpaired electrons and 73% of the atoms' spin on one Mo, it has 4 P at 2.45 to 2.51 Å, where In had 4 P at 2.54 Å.", "The defect's own relaxation in DD-RSH-CAM gained 0.04 eV at +3, 0.02 eV at +2, 0.01 eV at +1, 0.01 eV at 0, 0.26 eV at −1, 0.30 eV at −2 and 0.01 eV at −3.", "At a charge of +1 the defect can capture an electron from the conduction-band bottom, which frees 1.27 eV. The atoms then move, by 2.7 amu^½ Å in mass-weighted distance, and give 0.25 eV to phonons, so the emission peaks at 1.01 eV. Of that relaxation, 0.05 eV is the correction for the cell's size, mostly for the ions' polarisation beyond it. The motion and its forces are only those within the cell. By the forces that set off that motion, the phonons' mean energy is 36 meV, and so the Huang–Rhys factor is 7.1. That makes the band 0.22 eV wide at half its height in the cold, and 0.29 eV at 300 K. The two states' parabolas cross 1.0 eV up, which is the classical barrier to capture without light. Any error in DD-RSH-CAM's gap passes into these energies. Stiff modes rule the phonons' mean energy, so the Huang–Rhys factor is a lower bound. This isn't the light of a transition within Mo's own d or f shells, which wasn't calculated. This hybrid's light, as it's calculated here, wasn't checked against measurement.", "Where Mo has a partly filled d or f shell, its levels are less sure, since its starting structures and spins come from semilocal functionals, and a hybrid too can misplace such a shell."]}, "run_times": ["HSE06 single point, with a search for lower states, in our DFT code, 2 runs (48 atoms): 66 to 481 s each on 8 vCPUs (AMD EPYC, Intel Xeon).", "HSE06 relaxation, with a search for lower states, in our DFT code, 13 runs (48 atoms): 31 to 1,362 s each on 8 vCPUs (AMD EPYC, Intel Xeon).", "HSE06 band edges of the host in our DFT code (4 atoms): 3 s on 16 vCPUs (AMD EPYC).", "HSE06 relaxation of the host's own cell in our DFT code (4 atoms): 10 s on 8 vCPUs (Intel Xeon).", "HSE06 band edges of the host in our DFT code (4 atoms): 5 s on 8 vCPUs (AMD EPYC).", "DD-RSH-CAM single point, with a search for lower states, in our DFT code, 2 runs (48 atoms): 85 to 202 s each on 8 vCPUs (AMD EPYC).", "DD-RSH-CAM relaxation, with a search for lower states, in our DFT code, 11 runs (48 atoms): 56 to 928 s each on 8 vCPUs (AMD EPYC, Intel Xeon).", "DD-RSH-CAM band edges of the host in our DFT code (4 atoms): 5 s on 16 vCPUs (AMD EPYC).", "DD-RSH-CAM relaxation of the host's own cell in our DFT code (4 atoms): 28 s on 8 vCPUs (Intel Xeon).", "DD-RSH-CAM band edges of the host in our DFT code (4 atoms): 12 s on 8 vCPUs (Intel Xeon).", "HSE06 single point of a reference in our DFT code, 2 runs (1 atoms): 11 to 15 s each on 8 vCPUs (AMD EPYC).", "r²SCAN single point, with a search for lower states, in our DFT code, 4 runs (48 atoms): 27 to 140 s each on 8 vCPUs (AMD EPYC, Intel Xeon).", "r²SCAN single point of a reference in our DFT code, 2 runs (1 atoms): 4 to 12 s each on 8 vCPUs (AMD EPYC, Intel Xeon)."]}